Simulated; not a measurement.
{"formula": "VSb2", "space_group": "Fddd", "property": "electric field gradients and quadrupole couplings", "method": {"name": "r²SCAN", "program": "dft", "known_error": "In our tests on 74 crystals, none a known magnet or with a U, 83 quadrupole couplings lay typically 10% from the measured ones, but small ones can be far off, and in four salts with nearly degenerate d orbitals Fe's Mössbauer splittings were mostly 1.6 to 3 times too large."}, "notes": ["The gradients are for atoms at rest. Vzz is the tensor's principal value of largest size. A coupling is the size of eQVzz/h, for the isotope's tabulated quadrupole moment Q (Stone, IAEA, INDC(NDS)-0833, 2021). A site's number counts its element's sites in the structure's order.", "Spin–orbit coupling is left out, which can move the gradients at and beside Sb. In our tests it moved some heavy elements' by next to nothing, and Bi's in Bi₂Se₃ by over half.", "The gradients are those of the magnetic state, whose order, uneven filling of the orbitals or slight distortion can give a site a gradient or an asymmetry that the structure's symmetry forbids. Where it makes a site's atoms differ, the largest is given. An NQR line leaves out the hyperfine field of that order, which would split it.", "The remaining notes are on the crystal's structure and ground state.", "r²SCAN can give a metal moments that are too large, or that the real one lacks, and can choose the wrong order.", "r²SCAN's large moments on V made several metals' volumes over 5% too large in our tests."], "caution": "Some of these results are doubtful; see the notes after them.", "values": {"sites": {"V": {"Vzz_1e21_V_per_m2": 1.34, "asymmetry": 0.93, "isotope": "51V", "quadrupole_coupling_size_MHz": 1.68, "highest_NQR_line_MHz": 0.328}, "Sb1": {"Vzz_1e21_V_per_m2": -19.6, "asymmetry": 0.71, "Vzz_axis": "at 27° to its shortest bond (to V)", "isotope": "121Sb", "quadrupole_coupling_size_MHz": 257, "highest_NQR_line_MHz": 71.4}, "Sb2": {"Vzz_1e21_V_per_m2": -16.0, "asymmetry": 0.19, "Vzz_axis": "at 22° to its shortest bond (to V)", "isotope": "121Sb", "quadrupole_coupling_size_MHz": 210, "highest_NQR_line_MHz": 62.6}}}, "structure": {"origin_choice": 2, "cell": {"a": 5.413, "b": 9.929, "c": 18.609}, "sites": [["V", "16g", 0.125, 0.125, 0.2484], ["Sb", "16f", 0.125, 0.2964, 0.125], ["Sb", "16g", 0.125, 0.125, 0.5471]], "relaxed_in": "r²SCAN", "starting_structure": "a calculated one from the Open Quantum Materials Database"}, "ground_state": {"method": "r²SCAN", "program": "dft", "energy_above_hull_meV_per_atom": 148, "magnetic_order": "antiferromagnetic"}, "notes_on_the_results": {"notes": ["By Löwdin's projections, Sb1's p orbital along the axis of Vzz holds 1.26 electrons, and the two across it 1.07 each on average; Sb2's p orbital along the axis of Vzz holds 1.24 electrons, and the two across it 1.07 each on average. These counts move charge from anions to cations, so they compare only between sites with like neighbours, and to about 0.03 electron. In our tests an imbalance of under 0.2 electron followed the gradient poorly.", "At V, a coarser mesh of k-points may change the gradient by up to a quarter, or by 0.04 × 10²¹ V/m² where it is small.", "Where the asymmetry is near 1, Vzz's sign and axis say little.", "The remaining notes are on the crystal's structure and ground state.", "Another structure of this formula, one built by analogy with a form of CrSb₂, in space group Pnnm, lies 93 meV per atom below the crystal.", "Another structure of this formula, a measured one (COD 8100157) in space group I4/mcm, lies 43 meV per atom below the crystal."]}, "run_times": {"this_property": ["r²SCAN single point with electric field gradients, 2 runs (12 atoms, spin-polarised): 72 s (384 k-points) and 6.1 min (768 k-points) on 16 vCPUs (Intel Xeon).", "r²SCAN single point (12 atoms, 384 k-points, spin-polarised): 2.0 min on 16 vCPUs (Intel Xeon).", "Together these used 2.5 vCPU-hours."]}}